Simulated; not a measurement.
{"formula": "KMgMnCl6", "space_group": "C2/c", "property": "band gap", "method": {"name": "HSE06, without phonons or spin–orbit coupling", "program": "dft", "known_error": "In our tests on 44 magnetic insulators of 3d metals, HSE06 missed the measured gap, mostly an edge of absorption, by 0.7 eV on average, and was usually too wide."}, "notes": ["The least direct gap is taken within one spin.", "HSE06's band edges were sought on its k-mesh, at points where the ground state's bands lie at or near their edges, and where its own levels pointed to a narrower gap. So a place that symmetry doesn't fix is usually taken from those bands, and is only rough.", "Coordinates of k are in the reciprocal axes of the conventional cell.", "The remaining notes are on the crystal's structure and ground state.", "r²SCAN+U+rVV10 can choose the wrong magnetic order, or give one to a crystal that really has none."], "caution": "The crystal's structure or ground state is in some doubt; see the notes after the results.", "structure": {"cell": {"a": 6.53, "b": 10.664, "c": 13.592, "beta": 92.51}, "sites": [["K", "4a", 0, 0, 0], ["Mg", "4e", 0, 0.3248, 0.25], ["Mn", "4e", 0, 0.6685, 0.25], ["Cl", "8f", 0.1278, 0.4905, 0.8516], ["Cl", "8f", 0.1758, 0.1829, 0.8471], ["Cl", "8f", 0.1889, 0.1852, 0.3596]], "relaxed_in": "r²SCAN+U+rVV10 (U = 1.7 eV on Mn)", "starting_structure": "a calculated one from the Alexandria database"}, "values": {"band_gap_eV": 1.78, "gap_type": "indirect", "valence_top_at": "Γ", "conduction_bottom_at": "zone-boundary point k = (0, 1, 0)", "least_direct_gap_eV": 1.85, "least_direct_gap_at": "near k = (0, 0.59, 0)", "sizes_of_the_largest_moments_within_atomic_spheres_μB": {"Mn": 3.75}}, "ground_state": {"method": "r²SCAN+U+rVV10", "program": "dft", "energy_above_hull_meV_per_atom": 35, "band_gap_eV": 0.69, "magnetic_order": "ferromagnetic", "kind_of_order_is_decided_in_this_method": false}, "notes_on_the_results": {"notes": ["Both edges belong to the majority spin.", "The remaining notes are on the crystal's structure and ground state.", "The crystal's relaxation began in space group P-31c with 18 atoms in the primitive cell, and didn't keep that symmetry.", "The magnetic order is undecided, since the lowest states are too close to rank with confidence.", "The gap depends on the order: in r²SCAN+U+rVV10 and on the same k-points, another state, with opposed spins and no net moment, has a gap that is 0.05 eV wider."]}, "run_times": {"this_property": ["HSE06 single point with band energies (18 atoms, 24 k-points, bands at 4 k-points, spin-polarised): 1.9 min on 16 vCPUs (Intel Xeon)."]}}